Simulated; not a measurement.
{"formula": "LiTl2TaS4", "space_group": "C2", "property": "Bader charges", "method": {"name": "r²SCAN+rVV10, with Bader's analysis of the density", "program": "our DFT code", "known_error": "In our tests on over 100 crystals, our DFT code's and VASP's mean charges of an element differed by 0.01 e in the median, and by about 0.3 e at most, in perchlorates, where our DFT code's match a calculation with all the electrons."}, "notes": ["A Bader charge is not an oxidation state: in a salt it's usually smaller, and in an alloy it also counts how the atoms share the space.", "Our own script averages the atoms' charges, and gives any maximum of the density on a bond between two like atoms of a non-metal or metalloid to those atoms.", "The values leave out spin–orbit coupling.", "The remaining notes are on the crystal's structure and ground state.", "The gap in r²SCAN+rVV10 is typically 20 to 30% too narrow, by our tests.", "With spin–orbit coupling a gap in r²SCAN+rVV10 is usually too narrow, so it needn't be nearer the real one than the gap without."], "values": {"mean_charges_e": {"Li": 0.9, "Tl": 0.63, "Ta": 2.08, "S": -1.06}, "mean_basin_volumes_Å3": {"Li": 4.1, "Tl": 30.0, "Ta": 14.5, "S": 32.4}}, "structure": {"cell": {"a": 9.855, "b": 8.068, "c": 6.943, "beta": 131.02}, "sites": [["Li", "2a", 0, 0, 0], ["Tl", "2a", 0, 0.4228, 0], ["Tl", "2b", 0, 0.2579, 0.5], ["Ta", "2b", 0, 0.7725, 0.5], ["S", "4c", 0.1555, 0.9433, 0.4449], ["S", "4c", 0.2029, 0.6252, 0.8671]], "relaxed_in": "r²SCAN+rVV10", "starting_structure": "a calculated one from the Alexandria database"}, "ground_state": {"method": "r²SCAN+rVV10", "program": "our DFT code", "energy_above_hull_meV_per_atom": 52, "magnetic_order": "none"}, "run_times": {"this_property": ["Our DFT code, r²SCAN+rVV10 single point with Bader charges (8 atoms, 192 k-points): 46 s on 4 vCPUs (Intel Xeon)."]}}